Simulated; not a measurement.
{"formula": "Ba5Ta4O15", "space_group": "P-3m1", "property": "the electronic and static permittivities, Born charges and optical vibrations at Γ", "method": {"name": "the dielectric response, starting from the crystal as relaxed in PBEsol", "program": "our DFT code", "run_in": "PBEsol", "as_run": ["Our DFT code calculated the response to a field and the vibrations at Γ by perturbation theory in PBEsol, for the relaxed crystal. The k-mesh may be coarse for the vibrations. It wasn't refined further, since a small error in their forces would change the static permittivity by under 4%."], "by_quantity": ["birefringence: PBEsol, of the electrons alone, at long wavelengths; in size", "refractive index: PBEsol, of the electrons alone, at long wavelengths"], "in_general": "Perturbation theory gives the electronic permittivity and, except in most magnets, the Born charges. Where it can't take the ground state's functional, another stands in. Harmonic vibrations give the ions' part. Against measurements, r²SCAN's electronic permittivity was typically 5% off (HSE06's 2%), at worst 31% high or 66% low, and the top frequency 3%. Across 120 crystals, r²SCAN's static permittivity was typically 4% off below 20, and 21% above. Our DFT code gives the electrons' response and force constants. A repeat uses VASP. Our own scripts take slopes where runs give only forces or Berry phases, impose symmetry and sum rules, find the modes, and apply Gonze and Lee's formulas."}, "caution": "Some of these results are doubtful; see the notes after them.", "values": {"electronic_permittivity": 4.85, "static_permittivity": 40.0, "refractive_index": 2.202, "birefringence": 0.115, "lowest_optical_vibration_at_Γ_in_cm⁻¹": 65, "highest_vibration_at_Γ_without_the_longitudinal_shift_in_cm⁻¹": 850, "highest_vibration_at_Γ_with_the_longitudinal_shift_in_cm⁻¹": 853}, "structure": {"cell": {"a": 5.763, "c": 11.763}, "sites": [["Ba", "1a", 0, 0, 0], ["Ba", "2d", "1/3", "2/3", 0.2127], ["Ba", "2d", "1/3", "2/3", 0.5674], ["Ta", "2c", 0, 0, 0.3143], ["Ta", "2d", "1/3", "2/3", 0.8961], ["O", "3e", 0.5, 0, 0], ["O", "6i", 0.1648, 0.8352, 0.3871], ["O", "6i", 0.1678, 0.8322, 0.8087]], "relaxed_in": "PBEsol", "starting_structure": "a measured one from the Crystallography Open Database"}, "notes_on_the_results": {"notes": ["Our DFT code calculated the response to a field and the vibrations at Γ by perturbation theory in PBEsol, for the relaxed crystal. The k-mesh may be coarse for the vibrations. It wasn't refined further, since a small error in their forces would change the static permittivity by under 4%.", "Electronic permittivity ε∞, with the ions held: 5.01 in the plane of a and b and 4.51 along c, with a mean of 4.85. Well below the gap and above the vibrations, the mean gives a refractive index of 2.202, and the birefringence is 0.115, with the lower index for a field along c.", "Born charges in e, as means over directions, with their range over an element's sites: Ba +2.68 to +3.15, Ta +5.76 to +7.08, O −2.97 to −2.43.", "Static permittivity, with the ions free and the cell held: 50.1 in the plane of a and b and 19.7 along c, with a mean of 40.0. Of the 35.1 that the ions add to the mean, 10.8 comes from the vibration at 188 cm⁻¹ (kinetic energy 54% O and 44% Ta), 8.30 from that at 129 cm⁻¹ (54% O and 38% Ba) and 7.47 from that at 65 cm⁻¹ (76% Ba and 15% Ta). The polar vibrations' mean frequency, weighted by what each adds and taken over inverse squares, is 109 cm⁻¹.", "Optical vibrations at Γ, without the longitudinal shift, run from 65 to 850 cm⁻¹, and number 69. The lowest one's kinetic energy is 76% Ba and 15% Ta, and the highest one's 98% O. With the field that a long polar wave brings, the highest frequency in any direction is 853 cm⁻¹."]}, "run_times": {"this_calculation": ["Our DFT code, PBEsol DFPT Γ-point phonons, permittivity and Born charges with their ground state (24 atoms, 36 k-points, further k-points of its own for the field's response): 42 s on 16 vCPUs (AMD EPYC)."]}}